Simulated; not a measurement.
{"formula": "SrPdBr5", "space_group": "C2/c", "property": "refractive index and optical absorption", "method": {"name": "r²SCAN+rVV10 by independent particles, moved to HSE06's gap, without excitons, local fields, phonons or spin–orbit coupling", "program": "dft", "known_error": "Our tests don't cover a spectrum that fails its checks."}, "notes": ["The remaining notes are on the crystal's structure and ground state.", "r²SCAN+rVV10 can choose the wrong magnetic order, or give one to a crystal that really has none."], "caution": "Some of these results are doubtful; see the notes after them.", "structure": {"cell": {"a": 9.239, "b": 10.163, "c": 9.907, "beta": 111.77}, "sites": [["Sr", "4e", 0, 0.0679, 0.25], ["Pd", "4c", 0.25, 0.25, 0], ["Br", "4e", 0, 0.7675, 0.25], ["Br", "8f", 0.0693, 0.3218, 0.1158], ["Br", "8f", 0.2191, 0.0171, 0.0636]], "relaxed_in": "r²SCAN+rVV10", "starting_structure": "a calculated one from the Alexandria database"}, "values": {"refractive_index_at_589_nm": null, "onset_of_direct_absorption_at_1_per_μm_eV": null}, "ground_state": {"method": "r²SCAN+rVV10", "program": "dft", "energy_above_hull_meV_per_atom": 40, "magnetic_order": "antiferromagnetic"}, "notes_on_the_results": {"notes": ["The unshifted direct gap is under 0.15 eV. The dipoles grow as one over that gap, and a shift doesn't shrink them, so the absorption near the edge can be far too high. So none of the figures in these notes is given as a value.", "Optical spectrum by independent particles, in the DFT code with r²SCAN+rVV10, without excitons, local fields, phonons or spin–orbit coupling. Every transition is moved up by 0.98 eV, which makes the least direct gap 1.10 eV, as in HSE06. The band gap in HSE06 is 1.04 eV, and without phonons nothing is absorbed between the two.", "The transition across r²SCAN+rVV10's least direct gap is forbidden or nearly so: its Kane energy 2|p|²/m is under 0.01 eV. The first one at that point whose mean Kane energy is 1 eV or more lies 0.08 eV higher. But absorption is strong just above that gap, from transitions at other k-points, so this one doesn't describe the edge, which is given no Kane energy.", "Averaged over polarisations, absorption reaches 1 per μm (10⁴ cm⁻¹) at 1.12 eV, which is 0.08 eV above the band gap of 1.04 eV, and 10 per μm at 1.14 eV. At 589 nm (2.10 eV) it is 30 per μm.", "The polarisations' onsets lie close together: their spread, from where one reaches 1 per μm to where all do, is 0.05 eV.", "Up to 8 eV, the mean ε₂, smoothed by 0.1 eV, has peaks of 104 at 1.2 eV, 6.1 at 2.9 eV and 2.9 at 5.1 eV.", "With the ions held, the mean permittivity is 20.58 in the static limit, for a long-wave index of 4.54 and a birefringence of 4.891. At 589 nm the mean refractive index is 0.41 (0.22 at 54° from c, 2.53 along b and 3.01 at 32° from a), with a birefringence of 2.793. That photon's energy lies above the direct gap, so the index there is the real part of a complex one, and can change fast with the wavelength. The mean index rises by 1.8244 from 656 to 486 nm, for an Abbe number of -0.3, which doesn't count, since the crystal absorbs at or near those wavelengths.", "Sunlight (AM1.5G) offers 46.0 mA/cm² above the band gap of 1.04 eV, of which a film 500 nm thick on a mirror, with no reflection at its front, absorbs 43.8 by direct transitions. With only the radiative loss of a perfect absorber with that gap, the film's efficiency would be 30.2%.", "The shift exceeds the gap that it corrects, so the strength of the absorption near the edge is uncertain. In a magnet one shift for all transitions is crude, and those within an ion's own shell, which colour many such crystals, are missing.", "The remaining notes are on the crystal's structure and ground state.", "In r²SCAN+rVV10, a gap as narrow as this crystal's is often half the real one, or less."]}, "run_times": {"this_property": ["HSE06 single point with band energies (28 atoms, 8 k-points, bands at 5 k-points, spin-polarised): 59 s on 32 vCPUs (AMD EPYC).", "r²SCAN+rVV10 single point with independent-particle optics (28 atoms, 120 k-points, 60-point k-mesh for the optics, 316 bands, k·p interpolation between the k-points, spin-polarised): 5.5 min on 16 vCPUs (AMD EPYC).", "r²SCAN+rVV10 single point with independent-particle optics (28 atoms, 120 k-points, 1 k-point for the optics, 77 empty bands, spin-polarised): 2.3 min on 16 vCPUs (AMD EPYC).", "Together these used 2.6 vCPU-hours."]}}